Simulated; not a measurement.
{"formula": "Mo3Mn", "space_group": "Pm-3n", "property": "magnetic ground state among collinear orders", "method": {"name": "r²SCAN", "program": "dft", "known_error": "On metals of V to Ni other than oxides and halides in our tests, it told rightly whether a magnet has a net moment or is an antiferromagnet in 82 of 96, made strong magnets' net moments 14% too large on average, and gave moments to 13 of 22 that have no magnetic order. Its competing phases and elements may have used any of our builds. Put on one zero, their energies agreed within 0.13 meV per atom in nine of ten, but about one magnetic run in fifty ended in another state."}, "notes": ["The moments are spins alone, and a site's is that within a sphere whose radius is about 0.4 of its atom's shortest bond.", "Plain r²SCAN's moments in the antiferromagnetic metals that we tested were about right where the measured ones are large, but 1 to 2 μB too high where those are about 2 μB or less. Plain r²SCAN also gives moments, small or large, to many metals that have no magnetic order."], "caution": "Some of these results are doubtful; see the notes after them.", "values": {"magnetic_order": "antiferromagnetic", "kind_of_order_is_decided_in_this_method": true, "net_moment_μB_per_formula_unit": 0.0, "site_moments_μB": {"Mn": [3.13, -3.13]}, "list_of_orders": [{"order": "the ground state's order (spins opposed in half of the Mn–Mn pairs at 4.28 Å and all at 4.94 Å)", "energy_meV_per_magnetic_atom": -133}, {"order": "spins opposed in half of the Mn–Mn pairs at 4.28 Å and 2/3 at 4.94 Å", "energy_meV_per_magnetic_atom": -130}, {"order": "spins opposed in half of the Mn–Mn pairs at 4.28 Å and 1/3 at 4.94 Å", "energy_meV_per_magnetic_atom": -87}, {"order": "spins opposed in all of the Mn–Mn pairs at 4.28 Å and none at 4.94 Å", "energy_meV_per_magnetic_atom": -87}, {"order": "parallel spins", "energy_meV_per_magnetic_atom": 0}]}, "structure": {"cell": {"a": 4.932}, "sites": [["Mo", "6c", 0.25, 0, 0.5], ["Mn", "2a", 0, 0, 0]], "relaxed_in": "r²SCAN", "starting_structure": "a calculated one from the Alexandria database"}, "ground_state": {"method": "r²SCAN", "program": "dft", "energy_above_hull_meV_per_atom": 64}, "notes_on_the_results": {"notes": ["By their coarse meshes of k-points, the list's energies can be several meV off.", "Spins are opposed in half of the Mn–Mn pairs at 4.27 Å and in all at 4.93 Å. The spins form (111) layers 1.4 Å apart, two up and two down.", "This is the lowest state found from five collinear starts. The list's distances and energies, per Mn, are from rougher runs with fewer k-points, on the structure relaxed from parallel spins. With the two compared states relaxed and with the full k-points, this state lies 133 meV per Mn below parallel spins."]}}